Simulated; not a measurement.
{"formula": "NiIr3", "space_group": "R-3m", "property": "magnetic moments under pressure", "method": {"name": "r²SCAN, from cells of slightly less and more volume with the shape and atoms relaxed, at 0 K", "program": "dft", "known_error": "In our tests of r²SCAN on three strongly magnetic metals, the net moment's fall with pressure was within 12% of the measured one in two of them, but three times too small in YFe₂, and in 29 crystals whose d ln m/d ln V was 1 or more, another meta-GGA found no magnetic order in half, and typically differed by a factor of two in the rest."}, "notes": ["The values leave out spin–orbit coupling.", "The remaining notes are on the crystal's structure and ground state.", "r²SCAN can give a metal moments that are too large, or that the real one lacks, and can choose the wrong order."], "caution": "The crystal's structure or ground state is in some doubt; see the notes after the results.", "values": {"log_moment_slope_with_log_volume": 3.91, "hydrostatic_bulk_modulus_GPa": 325}, "structure": {"cell": {"a": 2.693, "c": 25.709}, "sites": [["Ni", "3a", 0, 0, 0], ["Ir", "3b", 0, 0, 0.5], ["Ir", "6c", 0, 0, 0.2533]], "relaxed_in": "r²SCAN", "starting_structure": "a calculated one from the Alexandria database"}, "ground_state": {"method": "r²SCAN", "program": "dft", "energy_above_hull_meV_per_atom": 32, "magnetic_order": "ferromagnetic", "kind_of_order_is_decided_in_this_method": false}, "notes_on_the_results": {"notes": ["With 2% less and more volume (steps of 0.02 in ln V), and the shape and atoms relaxed, in the same magnetic order, the pressure changes by +6.82 and −6.16 GPa, which is a bulk modulus of 325 GPa. Each 1% of volume changes a by 0.32% and c by 0.37%.", "The integral of the spin density's size, which is 0.24 μB per atom, changes by −8.19% when squeezed and by +7.43% when stretched, so d ln m/d ln V is 3.91. The net moment changes by −0.052 and +0.044 μB per formula unit.", "The remaining notes are on the crystal's structure and ground state.", "Another structure of this formula, one from the Materials Project in space group I4/mmm, lies 14 meV per atom below the crystal.", "The magnetic order is undecided, since the lowest states are too close to rank with confidence."]}, "run_times": {"this_property": ["r²SCAN relaxation in a fixed cell, 5 runs (4 atoms, 4,563 k-points, spin-polarised): from 16 s (1 step) to 38 s (3 steps) on 16 vCPUs (AMD EPYC), summing to 2.1 min."]}}